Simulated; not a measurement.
{"formula": "Ca5As2OS", "space_group": "Cmc2_1", "property": "band gap under pressure", "method": {"name": "r²SCAN, from cells of slightly less and more volume with the shape and atoms relaxed, at 0 K", "program": "dft", "known_error": "In our tests of r²SCAN on nine mostly stiff crystals without moments, the gap's dE/d ln V was on average 1.0 eV from the measured one and its dE/dP 7 meV per GPa, though a soft crystal's error per GPa can be many times that."}, "notes": ["The remaining notes are on the crystal's structure and ground state.", "The gap in r²SCAN is typically 20 to 30% too narrow, by our tests."], "caution": "Some of these results are doubtful; see the notes after them.", "structure": {"cell": {"a": 4.186, "b": 16.77, "c": 11.892}, "sites": [["Ca", "4a", 0, 0.0084, 0], ["Ca", "4a", 0, 0.1337, 0.2242], ["Ca", "4a", 0, 0.1705, 0.5872], ["Ca", "4a", 0, 0.212, 0.8955], ["Ca", "4a", 0, 0.4635, 0.2417], ["As", "4a", 0, 0.3663, 0.535], ["As", "4a", 0, 0.3915, 0.9102], ["O", "4a", 0, 0.0368, 0.6744], ["S", "4a", 0, 0.2969, 0.2338]], "relaxed_in": "r²SCAN", "starting_structure": "a calculated one from the Alexandria database"}, "values": {"gap_slope_with_pressure_meV_per_GPa": -2.7, "gap_slope_with_log_volume_eV": 0.11, "least_direct_gap_slope_with_log_volume_eV": 0.11, "hydrostatic_bulk_modulus_GPa": 41.2}, "ground_state": {"method": "r²SCAN", "program": "dft", "energy_above_hull_meV_per_atom": 93, "band_gap_eV": 1.51, "magnetic_order": "none"}, "notes_on_the_results": {"notes": ["With 2% less and more volume (steps of 0.02 in ln V), and the shape and atoms relaxed, the pressure changes by +0.88 and −0.77 GPa, which is a bulk modulus of 41.2 GPa. Each 1% of volume changes a by 0.15%, b by 0.31% and c by 0.54%.", "The r²SCAN gap changes by −5 meV when squeezed and by −1 meV when stretched, so dE/d ln V is 0.11 eV and dE/dP is −2.7 meV per GPa. The two sides differ, so that slope is rough.", "The gap stays direct, so the least direct gap has nearly the same slope.", "A slope of under 1 eV in the volume is within the method's error, so even its sign is unsure."]}, "run_times": {"this_property": ["r²SCAN relaxation in a fixed cell, 8 runs (18 atoms, 120 k-points): from 15 s (3 steps) to 90 s (5 steps) on 16 vCPUs, summing to 7.1 min.", "r²SCAN single point with band energies, 3 runs (18 atoms, 24 k-points, bands at 54 k-points): 24 to 27 s each on 16 vCPUs (Intel Xeon), summing to 76 s.", "Together these used 2.2 vCPU-hours."]}}